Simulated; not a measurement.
{"formula": "Sn7GeO16", "space_group": "Immm", "property": "Seebeck coefficient against doping and temperature", "of": {"carriers": "electrons"}, "method": {"name": "Boltzmann equation at a constant relaxation time, on r²SCAN's bands with spin–orbit coupling", "program": "The DFT code and BoltzTraP2 26.3.1"}, "notes": ["BoltzTraP2 interpolated the bands from 88 k-points that symmetry leaves distinct, and misses further points near the edges by about 1 meV.", "Each mass is that of one parabolic band with as many electrons and the same conductivity or Seebeck coefficient.", "The values without an axis are for grains of all orientations side by side.", "While one sign of carrier conducts, the coefficient depends on how the relaxation time changes with energy, and not on its length. The second set of values has scattering in proportion to the density of states, which in doped crystals missed measurements by more, nearly always falling short, and sometimes had the wrong sign.", "The highest power factor is sought among the dopings of 10¹⁷ to 10²¹ per cm³ that give the coefficient the carriers' own sign, and leave the Fermi level within 0.5 eV of the gap.", "Doping only moves the Fermi level in the static crystal's bands, which is crude at 10²¹ per cm³. Phonon drag and polarons are left out, and whether the crystal can be so doped or so heated isn't calculated.", "The remaining notes are on the crystal's structure and ground state.", "The gap of an oxide of Zn, Cd, In or tetravalent Sn in r²SCAN is often half the real one."], "caution": "Some of these results are doubtful; see the notes after them.", "structure": {"cell": {"a": 6.671, "b": 6.682, "c": 12.634}, "sites": [["Sn", "2a", 0, 0, 0], ["Sn", "4i", 0, 0, 0.2544], ["Sn", "4j", 0.5, 0, 0.1233], ["Sn", "4j", 0.5, 0, 0.3765], ["Ge", "2c", 0.5, 0.5, 0], ["O", "4e", 0.3035, 0, 0], ["O", "4f", 0.2051, 0.5, 0], ["O", "8l", 0, 0.1872, 0.3849], ["O", "8l", 0, 0.1944, 0.1268], ["O", "8m", 0.3064, 0, 0.2491]], "relaxed_in": "r²SCAN", "starting_structure": "an ordered model of a disordered alloy, made by putting other elements into a structure from the Materials Project or the Crystallography Open Database and relaxing it with the learned potential PET-OMat"}, "values": {"net_doping_per_cm3": [1e+18, 1e+19, 1e+20, 1e+21], "seebeck_coefficient_microvolt_per_K": {"300 K": [-301, -126, -33, null], "600 K": [-391, -202, -65, null], "900 K": [-445, -252, -94, null]}, "seebeck_coefficient_with_scattering_by_density_of_states_microvolt_per_K": {"300 K": [-252, -90, -17, null], "600 K": [-340, -156, -36, null], "900 K": [-392, -202, -56, null]}, "seebeck_coefficient_by_axis_microvolt_per_K": {"a": {"300 K": [-301, -126, -33, null], "600 K": [-390, -202, -65, null], "900 K": [-445, -252, -94, null]}, "b": {"300 K": [-301, -126, -33, null], "600 K": [-391, -202, -65, null], "900 K": [-445, -252, -94, null]}, "c": {"300 K": [-301, -126, -33, null], "600 K": [-391, -202, -65, null], "900 K": [-445, -252, -94, null]}}, "conductivity_over_relaxation_time_1e18_per_ohm_m_s": {"300 K": [0.12, 1.2, 11, null], "600 K": [0.12, 1.2, 11, null], "900 K": [0.12, 1.1, 10, null]}, "conductivity_over_relaxation_time_by_axis_1e18_per_ohm_m_s": {"a": {"300 K": [0.12, 1.2, 10, null], "600 K": [0.11, 1.1, 10, null], "900 K": [0.11, 1.1, 9.8, null]}, "b": {"300 K": [0.11, 1.1, 9.8, null], "600 K": [0.11, 1.1, 9.7, null], "900 K": [0.11, 1.0, 9.5, null]}, "c": {"300 K": [0.14, 1.4, 12, null], "600 K": [0.13, 1.3, 12, null], "900 K": [0.13, 1.3, 12, null]}}, "undoped_seebeck_coefficient_microvolt_per_K": {"900 K": -822}, "undoped_seebeck_coefficient_with_scattering_by_density_of_states_microvolt_per_K": {"900 K": -990}, "undoped_seebeck_coefficient_by_axis_microvolt_per_K": {"a": {"900 K": -783}, "b": {"900 K": -788}, "c": {"900 K": -886}}, "undoped_conductivity_over_relaxation_time_1e18_per_ohm_m_s": {"900 K": 0.00011}, "undoped_conductivity_over_relaxation_time_by_axis_1e18_per_ohm_m_s": {"a": {"900 K": 0.0001}, "b": {"900 K": 9.9e-05}, "c": {"900 K": 0.00012}}, "undoped_carriers_of_each_sign_per_cm3": {"900 K": 830000000000000.0}, "fermi_level_above_the_conduction_band_bottom_eV": {"300 K": [-0.02, 0.07, 0.32, null], "600 K": [-0.1, 0.04, 0.32, null], "900 K": [-0.21, -0.01, 0.3, null]}, "conductivity_mass_in_electron_masses": {"300 K": [0.23, 0.23, 0.26, null], "600 K": [0.24, 0.24, 0.27, null], "900 K": [0.24, 0.25, 0.27, null]}, "seebeck_mass_in_electron_masses": {"300 K": [0.22, 0.22, 0.24, null], "600 K": [0.22, 0.23, 0.24, null], "900 K": [0.23, 0.23, 0.24, null]}, "highest_power_factor_over_relaxation_time_1e10_W_per_m_K2_s": {"300 K": 1.9, "600 K": 5.4, "900 K": 9.7}, "doping_at_that_power_factor_per_cm3": {"300 K": 9e+18, "600 K": 3e+19, "900 K": 5e+19}, "seebeck_coefficient_at_that_power_factor_microvolt_per_K": {"300 K": -131, "600 K": -134, "900 K": -134}, "gap_of_these_bands_eV": 1.75}, "ground_state": {"method": "r²SCAN", "program": "dft", "energy_above_hull_meV_per_atom": 20, "magnetic_order": "none"}, "notes_on_the_results": {"notes": ["The bands have a gap of 1.75 eV, against a gap of 1.75 eV without spin–orbit coupling.", "Within 0.3 eV of their bottom, the conduction bands have minima at Γ (one valley).", "The undoped values hang on the gap, and the coefficient above all on the assumption that electrons and holes have the same relaxation time. At 900 K they hold only for a perfect crystal, since a real one's defects can outnumber so few carriers. At 900 K the coefficient can be tens of μV/K off, since the sums count no state over 18 kT from the Fermi level. At 300 and 600 K the gap is too wide for the sums to give them.", "A null Seebeck coefficient at one doping is where the Fermi level would lie over 0.5 eV beyond the gap, which wasn't calculated."], "on_the_method": {"known_error": "In our only tests with gaps over 1 eV in r²SCAN, on three oxides and TiCoSb, whose gaps reach 2.2 eV, it fell short of all 14 measured coefficients, typically by a third."}}, "run_times": {"this_property": ["r²SCAN+SOC single point with band energies, 4 runs (24 atoms, 32 k-points): from 12 s (bands at 4 k-points) to 24 s (bands at 30 k-points) on 16 vCPUs (AMD EPYC), summing to 76 s.", "BoltzTraP2, band interpolation and Boltzmann transport (24 atoms, 14 bands, 88 irreducible k-points): 9 s on 4 vCPUs (AMD EPYC).", "BoltzTraP2, band interpolation and search for valleys (24 atoms, 14 bands, 88 irreducible k-points): 4 s on 4 vCPUs (AMD EPYC).", "Together these used 21 vCPU-minutes."]}}